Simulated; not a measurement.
{"formula": "Gd2W4O15", "space_group": "P-1", "property": "altermagnetism and spin splitting", "method": {"name": "r²SCAN", "program": "dft", "known_error": "Its classing of a given order agreed with a second analysis for all 137 antiferromagnets in our tests, so it is as sure as the calculated order and structure."}, "notes": ["These values belong to the calculated collinear order, which may well not be the real one, and another order would have others.", "The values leave out spin–orbit coupling.", "The remaining notes are on the crystal's structure and ground state.", "In a wide-gap oxide of Ti, V, Nb, Ta, Mo or W, the gap in r²SCAN is typically 0 to 15% below the measured edge of absorption, by our tests.", "r²SCAN can choose the wrong magnetic order, or give one to a crystal that really has none."], "caution": "The crystal's structure or ground state is in some doubt; see the notes after the results.", "structure": {"cell": {"a": 7.188, "b": 7.486, "c": 11.753, "alpha": 89.46, "beta": 83.36, "gamma": 83.78}, "sites": [["Gd", "2i", 0.1732, 0.0963, 0.2213], ["Gd", "2i", 0.2582, 0.5868, 0.78], ["W", "2i", 0.0666, 0.7662, 0.4811], ["W", "2i", 0.2206, 0.5816, 0.1274], ["W", "2i", 0.2715, 0.0813, 0.872], ["W", "2i", 0.4101, 0.3328, 0.4586], ["O", "2i", 0.0729, 0.4106, 0.181], ["O", "2i", 0.0882, 0.7338, 0.6296], ["O", "2i", 0.1164, 0.9684, 0.4054], ["O", "2i", 0.155, 0.9031, 0.8167], ["O", "2i", 0.1473, 0.7973, 0.1876], ["O", "2i", 0.1744, 0.2711, 0.5424], ["O", "2i", 0.1983, 0.1131, 0.0195], ["O", "2i", 0.1987, 0.578, 0.4135], ["O", "2i", 0.213, 0.6013, 0.9787], ["O", "2i", 0.2279, 0.2897, 0.8011], ["O", "2i", 0.3737, 0.2452, 0.324], ["O", "2i", 0.4202, 0.5021, 0.5998], ["O", "2i", 0.453, 0.5098, 0.1538], ["O", "2i", 0.4251, 0.827, 0.496], ["O", "2i", 0.4851, -0.0125, 0.1493]], "relaxed_in": "r²SCAN", "starting_structure": "a calculated one from the Materials Project"}, "values": {"is_altermagnet": false, "largest_spin_moment_within_a_sphere_μB": 6.87}, "ground_state": {"method": "r²SCAN", "program": "dft", "energy_above_hull_meV_per_atom": 29, "magnetic_order": "antiferromagnetic", "kind_of_order_is_decided_in_this_method": false}, "notes_on_the_results": {"notes": ["In the calculated order, spins are opposed in all of the Gd1–Gd2 pairs at 3.70 Å and in all at 4.94 Å. An element's sites are numbered as they come in the structure. The real crystal's pattern can be another.", "It isn't an altermagnet, since an inversion takes one spin's atoms to the other's, which makes the two spins' bands the same at every k-point. None of the orders that were searched is one.", "The remaining notes are on the crystal's structure and ground state.", "The crystal's relaxation moved far from the starting structure.", "The magnetic order is undecided, since the lowest states are too close to rank with confidence."]}}